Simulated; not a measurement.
{"formula": "SrDy2Al2O7", "space_group": "I4/mmm", "property": "elastic stiffness", "method": {"name": "r²SCAN, from the stresses under strains of about 1% with the atoms relaxed, at 0 K", "program": "our DFT code", "known_error": "In our tests of r²SCAN on semiconductors and insulators without moments, the bulk modulus was typically 6% from the measured one (167 crystals), and the shear modulus 4%, mostly too high (57)."}, "notes": ["The constants are the independent ones, in Voigt's notation, with x along a and y in the plane of a and b.", "The first three moduli are a polycrystal's, as Hill's means of Reuss's and Voigt's bounds, and they give the sound speeds and the Debye temperature. The hydrostatic bulk modulus is a single crystal's, in the limit of zero pressure. The minimum conductivity is Cahill's estimate of what vibrations alone would carry in the same solid fully disordered, at high temperature, and isn't the crystal's.", "An elastically stable crystal can still have unstable vibrations.", "With 4f held in the core, any softening from those electrons' order or their response to a strain is left out. In our tests on 19 such crystals of trivalent lanthanides, eight of them elements, the bulk modulus was typically 4% from the measured one.", "The remaining notes are on the crystal's structure and ground state.", "Dy is calculated as trivalent, with its 4f electrons held in the core, so their moment and levels are left out. Its PAW file is pslibrary's, regenerated with an added f projector that was set by agreement with VASP.", "The gap in r²SCAN is usually too narrow, but the 4f levels that are left out, above all Pr's and Tb's, can really lie inside a wide gap, and make the real one narrower still."], "values": {"bulk_modulus_GPa": 193, "shear_modulus_GPa": 121, "young_modulus_GPa": 299, "poisson_ratio": 0.24, "elastically_stable": true, "elastic_constants_GPa": {"C11": 330, "C12": 103, "C13": 140, "C33": 315, "C44": 137, "C66": 144}, "density_g_per_cm3": 7.25, "hydrostatic_bulk_modulus_GPa": 193, "bulk_modulus_bounds_GPa": [193, 193], "shear_modulus_bounds_GPa": [118, 123], "universal_anisotropy_index": 0.21, "bulk_over_shear_modulus": 1.6, "young_moduli_along_x_y_z_GPa": [262, 262, 224], "linear_compressibilities_along_x_y_z_per_TPa": [1.8, 1.8, 1.58], "longitudinal_sound_speed_km_per_s": 6.99, "transverse_sound_speed_km_per_s": 4.08, "mean_sound_speed_km_per_s": 4.52, "debye_temperature_K": 605, "minimum_lattice_thermal_conductivity_W_per_m_K": 1.7}, "measured": ["Measured: Debye temperature 585 K (polycrystal, 96.2% dense, from elastic constants, ultrasonic sound velocities).", "Measured: Poisson's ratio 0.257 (polycrystal, sound velocity).", "Measured: bulk modulus 188 GPa (polycrystal, sound velocity).", "Measured: mean speed of sound 4.547 km/s (polycrystal, 96.2% dense, ultrasonic).", "Measured: shear modulus 109 GPa (polycrystal, sound velocity)."], "structure": {"cell": {"a": 3.689, "c": 19.473}, "sites": [["Sr", "2a", 0, 0, 0], ["Dy", "4e", 0, 0, 0.1816], ["Al", "4e", 0, 0, 0.4036], ["O", "2b", 0, 0, 0.5], ["O", "4e", 0, 0, 0.2952], ["O", "8g", 0, 0.5, 0.1059]], "relaxed_in": "r²SCAN", "starting_structure": "a calculated one from the Open Quantum Materials Database"}, "ground_state": {"method": "r²SCAN", "program": "our DFT code", "energy_above_hull_meV_per_atom": 0, "magnetic_order_without_4f_moments": "none"}, "repeats": [{"of": "small strains", "report": ["VASP relaxed and strained the crystal again, in r²SCAN.", "Elastic constants in GPa (atoms relaxed under strains of about 1%, x along a and y in the plane of a and b): C₁₁ = 330, C₁₂ = 103, C₁₃ = 141, C₃₃ = 315, C₄₄ = 137, C₆₆ = 143.", "A polycrystal, by Hill's mean: bulk modulus 194 GPa, shear modulus 120 GPa, Young's modulus 299 GPa, Poisson's ratio 0.24.", "The f projector that our DFT code uses for Dy was set by agreement with VASP, so the two codes aren't wholly independent here."], "run_times": {"this_calculation": ["The learned potential PET-OMat, finite-difference Hessian to precondition DFT's relaxation, 5 runs (12 atoms): 9 to 10 s each on 4 vCPUs (Intel Xeon), summing to 46 s."]}}], "run_times": {"this_property": ["Our DFT code, r²SCAN relaxation in a fixed cell for the elastic constants, 2 runs (12 atoms, 128 k-points, 6 steps): 12 to 13 s each on 16 vCPUs (AMD EPYC).", "Our DFT code, r²SCAN relaxation in a fixed cell for the elastic constants, 3 runs (12 atoms, 128 k-points): from 11 s (1 step) to 33 s (5 steps) on 4 vCPUs (AMD EPYC), summing to 73 s.", "Together these used 12 vCPU-minutes."]}}